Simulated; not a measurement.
{"formula": "NaTi8O13", "space_group": "P1", "property": "electric field gradients and quadrupole couplings", "method": {"name": "r²SCAN+U (U = 1.4 eV on Ti)", "program": "dft", "known_error": "In our tests on 74 crystals, none a known magnet or with a U, 83 quadrupole couplings lay typically 10% from the measured ones, but small ones can be far off, and in four salts with nearly degenerate d orbitals Fe's Mössbauer splittings were mostly 1.6 to 3 times too large."}, "notes": ["The gradients are for atoms at rest. Vzz is the tensor's principal value of largest size. A coupling is the size of eQVzz/h, for the isotope's tabulated quadrupole moment Q (Stone, IAEA, INDC(NDS)-0833, 2021). A site's number counts its element's sites in the structure's order.", "The gradients are those of the magnetic state, whose order, uneven filling of the orbitals or slight distortion can give a site a gradient or an asymmetry that the structure's symmetry forbids. Where it makes a site's atoms differ, the largest is given. An NQR line leaves out the hyperfine field of that order, which would split it.", "The remaining notes are on the crystal's structure and ground state.", "r²SCAN+U can choose the wrong magnetic order, or give one to a crystal that really has none.", "A U can give moments to a compound with one d electron that really has none, as it does the metal SrVO₃, and VO₂, whose ions really pair.", "With a U, an order of the d orbitals can distort a crystal far more than it really does."], "caution": "Some of these results are doubtful; see the notes after them.", "values": {"sites": {"Na": {"Vzz_1e21_V_per_m2": -0.9, "asymmetry": 0.48, "Vzz_axis": "at 29° to its shortest bond (to O)", "isotope": "23Na", "quadrupole_coupling_size_MHz": 2.26, "highest_NQR_line_MHz": 1.18}, "Ti1": {"Vzz_1e21_V_per_m2": 3.29, "asymmetry": 0.95, "isotope": "49Ti", "quadrupole_coupling_size_MHz": 19.6, "highest_NQR_line_MHz": 3.8}, "Ti2": {"Vzz_1e21_V_per_m2": -1.01, "asymmetry": 0.54, "isotope": "49Ti", "quadrupole_coupling_size_MHz": 6.01, "highest_NQR_line_MHz": 1.25}, "Ti3": {"Vzz_1e21_V_per_m2": 3.75, "asymmetry": 0.7, "isotope": "49Ti", "quadrupole_coupling_size_MHz": 22.4, "highest_NQR_line_MHz": 4.56}, "Ti4": {"Vzz_1e21_V_per_m2": 5.92, "asymmetry": 0.62, "isotope": "49Ti", "quadrupole_coupling_size_MHz": 35.4, "highest_NQR_line_MHz": 7.27}, "Ti5": {"Vzz_1e21_V_per_m2": 2.14, "asymmetry": 0.84, "isotope": "49Ti", "quadrupole_coupling_size_MHz": 12.8, "highest_NQR_line_MHz": 2.54}, "Ti6": {"Vzz_1e21_V_per_m2": 3.5, "asymmetry": 0.29, "isotope": "49Ti", "quadrupole_coupling_size_MHz": 20.9, "highest_NQR_line_MHz": 4.44}, "Ti7": {"Vzz_1e21_V_per_m2": 6.86, "asymmetry": 0.35, "isotope": "49Ti", "quadrupole_coupling_size_MHz": 40.9, "highest_NQR_line_MHz": 8.67}, "Ti8": {"Vzz_1e21_V_per_m2": -1.77, "asymmetry": 0.77, "isotope": "49Ti", "quadrupole_coupling_size_MHz": 10.6, "highest_NQR_line_MHz": 2.13}, "O1": {"Vzz_1e21_V_per_m2": -2.23, "asymmetry": 0.21, "isotope": "17O", "quadrupole_coupling_size_MHz": 1.38, "highest_NQR_line_MHz": 0.41}, "O2": {"Vzz_1e21_V_per_m2": -2.21, "asymmetry": 0.52, "isotope": "17O", "quadrupole_coupling_size_MHz": 1.37, "highest_NQR_line_MHz": 0.392}, "O3": {"Vzz_1e21_V_per_m2": 0.94, "asymmetry": 0.82, "isotope": "17O", "quadrupole_coupling_size_MHz": 0.581, "highest_NQR_line_MHz": 0.158}, "O4": {"Vzz_1e21_V_per_m2": -1.91, "asymmetry": 0.56, "isotope": "17O", "quadrupole_coupling_size_MHz": 1.18, "highest_NQR_line_MHz": 0.337}, "O5": {"Vzz_1e21_V_per_m2": -1.22, "asymmetry": 0.42, "isotope": "17O", "quadrupole_coupling_size_MHz": 0.757, "highest_NQR_line_MHz": 0.22}, "O6": {"Vzz_1e21_V_per_m2": -1.89, "asymmetry": 0.22, "isotope": "17O", "quadrupole_coupling_size_MHz": 1.17, "highest_NQR_line_MHz": 0.348}, "O7": {"Vzz_1e21_V_per_m2": 1.32, "asymmetry": 0.48, "isotope": "17O", "quadrupole_coupling_size_MHz": 0.819, "highest_NQR_line_MHz": 0.236}, "O8": {"Vzz_1e21_V_per_m2": -1.41, "asymmetry": 0.21, "isotope": "17O", "quadrupole_coupling_size_MHz": 0.871, "highest_NQR_line_MHz": 0.259}, "O9": {"Vzz_1e21_V_per_m2": 1.17, "asymmetry": 0.37, "isotope": "17O", "quadrupole_coupling_size_MHz": 0.726, "highest_NQR_line_MHz": 0.212}, "O10": {"Vzz_1e21_V_per_m2": 1.91, "asymmetry": 0.76, "isotope": "17O", "quadrupole_coupling_size_MHz": 1.18, "highest_NQR_line_MHz": 0.326}, "O11": {"Vzz_1e21_V_per_m2": 1.7, "asymmetry": 0.81, "isotope": "17O", "quadrupole_coupling_size_MHz": 1.05, "highest_NQR_line_MHz": 0.287}, "O12": {"Vzz_1e21_V_per_m2": -1.95, "asymmetry": 0.9, "isotope": "17O", "quadrupole_coupling_size_MHz": 1.21, "highest_NQR_line_MHz": 0.325}, "O13": {"Vzz_1e21_V_per_m2": 1.57, "asymmetry": 0.6, "isotope": "17O", "quadrupole_coupling_size_MHz": 0.969, "highest_NQR_line_MHz": 0.274}}}, "structure": {"cell": {"a": 6.502, "b": 6.518, "c": 6.606, "alpha": 74.38, "beta": 74.8, "gamma": 75.14}, "sites": [["Na", "1a", 0, 0, 0], ["Ti", "1a", 0.2569, 0.4062, 0.5875], ["Ti", "1a", 0.322, 0.2176, 0.1708], ["Ti", "1a", 0.452, 0.8091, 0.5172], ["Ti", "1a", 0.5265, 0.6293, 0.1263], ["Ti", "1a", 0.6407, 0.348, 0.7806], ["Ti", "1a", 0.7279, 0.1621, 0.405], ["Ti", "1a", 0.862, 0.7533, 0.7167], ["Ti", "1a", 0.9129, 0.5435, 0.3129], ["O", "1a", 0.0118, 0.2222, 0.2719], ["O", "1a", 0.1798, 0.7167, 0.628], ["O", "1a", 0.237, 0.5143, 0.2531], ["O", "1a", 0.3227, 0.2879, 0.8847], ["O", "1a", 0.4003, 0.1329, 0.4943], ["O", "1a", 0.4043, 0.9082, 0.2034], ["O", "1a", 0.5555, 0.6731, 0.8073], ["O", "1a", 0.5822, 0.4869, 0.4549], ["O", "1a", 0.6233, 0.2917, 0.1038], ["O", "1a", 0.7711, 0.069, 0.7204], ["O", "1a", 0.7762, 0.8409, 0.4141], ["O", "1a", 0.8447, 0.673, 0.0411], ["O", "1a", 0.9404, 0.4415, 0.6398]], "relaxed_in": "r²SCAN+U (U = 1.4 eV on Ti)", "starting_structure": "a calculated one from the Materials Project"}, "ground_state": {"method": "r²SCAN+U", "program": "dft", "energy_above_hull_meV_per_atom": 39, "magnetic_order": "antiferromagnetic"}, "notes_on_the_results": {"notes": ["Where the asymmetry is near 1, Vzz's sign and axis say little.", "The remaining notes are on the crystal's structure and ground state.", "The crystal's relaxation began in space group R-3 with 22 atoms in the primitive cell, and didn't keep that symmetry.", "Against the structure on which the magnetic orders were first compared, the lowest one's relaxation strains the crystal by up to 1.8% and shifts atoms by up to 0.56 Å.", "The electrons with a U may settle in several states, and this is the lowest that a search found in this cell."]}, "run_times": {"this_property": ["r²SCAN+U single point with electric field gradients (44 atoms, 90 k-points, spin-polarised): 2.8 min on 16 vCPUs (AMD EPYC)."]}}